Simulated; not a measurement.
{"formula": "Ag2CuCoO4", "space_group": "P2/m", "property": "relaxed structure and formation energy", "method": {"name": "r²SCAN+U (U = 2.3 eV on Co)", "program": "dft", "known_error": "On oxides and halides with a U in our tests, it missed measured formation enthalpies by 0.03 eV per atom and volumes by 1% on average. Its competing phases and elements may have used any of our builds. Put on one zero, their energies agreed within 0.13 meV per atom in nine of ten, but about one magnetic run in fifty ended in another state."}, "notes": ["A learned potential took the relaxation's first steps, and DFT finished it. No distortion of lower symmetry was looked for, except any that an order of spins or orbitals brings, so the crystal may be unstable against one.", "The hull is built from a list of measured and predicted phases of these elements, in the same method. Most of those were relaxed by a learned potential and then loosely by DFT, which in a few left the potential's cell as it was.", "The energies of the metals with a U, and of O₂, F₂ and Cl₂, each have a shift that is fitted to measured formation enthalpies.", "A label such as Ag1 counts that element's sites, in the structure's order.", "The formation energy is relative to fcc Ag, fcc Cu, Co's fitted energy and O₂'s fitted energy.", "Our list of phases has no other structure of this formula, so none was compared.", "r²SCAN binds monovalent Cu in oxides too weakly against divalent Cu and the metal, by about 0.1 eV for each Cu atom in our test against measurement. So it makes Cu₂O unstable against CuO and Cu, though the real one is stable.", "Its gap is called direct or indirect in the zone of the magnetic cell, which is twice as large as the crystal's primitive cell and folds its bands.", "r²SCAN+U can choose the wrong magnetic order, or give one to a crystal that really has none."], "caution": "Some of these results are doubtful; see the notes after them.", "structure": {"cell": {"a": 5.057, "b": 2.907, "c": 6.364, "beta": 105.42}, "sites": [["Ag", "1a", 0, 0, 0], ["Ag", "1e", 0.5, 0.5, 0], ["Cu", "1f", 0, 0.5, 0.5], ["Co", "1g", 0.5, 0, 0.5], ["O", "2m", 0.124, 0, 0.3389], ["O", "2n", 0.3968, 0.5, 0.6593]], "relaxed_in": "r²SCAN+U (U = 2.3 eV on Co)", "before_relaxation": {"source": "a calculated one, made by putting other elements into a structure from the Materials Project or the Crystallography Open Database and relaxing it with the learned potential PET-OMat", "space_group": "P2/m", "cell": {"a": 5.143, "b": 2.954, "c": 6.398, "beta": 105.9}, "sites": [["Ag", "1a", 0, 0, 0], ["Ag", "1e", 0.5, 0.5, 0], ["Cu", "1f", 0, 0.5, 0.5], ["Co", "1g", 0.5, 0, 0.5], ["O", "2m", 0.125, 0, 0.3405], ["O", "2n", 0.397, 0.5, 0.6578]]}}, "values": {"formation_energy_eV_per_atom": -0.759, "energy_above_hull_meV_per_atom": 1, "band_gap_eV": 0.33, "gap_is_direct": false, "least_direct_gap_eV": 0.45, "density_g_per_cm3": 7.4, "volume_Å3_per_atom": 11.27, "magnetic_order": "antiferromagnetic", "kind_of_order_is_decided_in_this_method": true, "net_moment_μB_per_formula_unit": 0.0, "dimensions_of_bonding": 3, "is_polar": false, "nearest_neighbours_Å": {"Co–O": 1.91, "Cu–O": 1.97, "Ag–O": 2.08}, "neighbours": {"Ag1": "2 O at 2.08 Å (180° apart) and 6 Ag (2 at 2.91 and 4 at 2.92 Å)", "Ag2": "2 O at 2.09 Å (180° apart) and 6 Ag (2 at 2.91 and 4 at 2.92 Å)", "Cu": "6 O (4 at 1.97 and 2 at 1.99 Å) [CuO₆ octahedron, angles 81 to 99°]", "Co": "6 O (2 at 1.91 and 4 at 1.92 Å) [CoO₆ octahedron, angles 82 to 98°]", "O1": "1 Co at 1.91 Å, 2 Cu at 1.97 Å and 1 Ag at 2.08 Å", "O2": "2 Co at 1.92 Å, 1 Cu at 1.99 Å and 1 Ag at 2.09 Å"}, "shortest_distances_of_other_pairs_Å": {"Cu–Cu": 2.91, "Co–Co": 2.91, "Cu–Co": 2.92, "Ag–Cu": 3.5, "Ag–Co": 3.5}, "lowest_mixture_of_other_formulas": [{"formula": "AgCoO2", "space_group": "P6_3/mmc", "share_of_atoms": 0.5, "formation_energy_eV_per_atom": -0.935, "structure_is_from": "the Materials Project"}, {"formula": "AgCuO2", "space_group": "P6_3/mmc", "share_of_atoms": 0.5, "formation_energy_eV_per_atom": -0.585}], "energy_above_that_mixture_meV_per_atom": 1}, "notes_on_the_results": {"notes": ["Through its 6 O, Cu shares edges with 2 Cu and 4 Co. Through its 6 O, Co shares edges with 4 Cu and 2 Co. That count leaves out Ag.", "The AgCuO₂ in the mixture lies 28 meV per atom below a measured form, which is in space group C2/m (COD 1509290).", "Occupations of the d shells' natural orbitals, out of 1 for each spin, with U = 2.3 eV on Co: Co, 0.99 × 3, 0.34, 0.33 in both spins.", "The crystal has moments on Cu, which has no U, and in our tests on such compounds the gap in r²SCAN+U was typically a third of HSE06's."]}, "run_times": {"relaxation_and_ground_state": ["r²SCAN+U single point, 10 runs: from 7 s (8 atoms, 96 k-points, spin-polarised) to 61 s (8 atoms, 968 k-points, spin-polarised) on 4 vCPUs, summing to 4.3 min.", "r²SCAN+U search for the lowest filling of the orbitals, 2 runs (8 atoms, spin-polarised, light settings): 2.2 min (45 k-points) and 3.6 min (30 k-points) on 4 vCPUs (Intel Xeon).", "r²SCAN+U relaxation, 3 runs: from 34 s (8 atoms, 420 k-points, 7 steps) to 91 s (16 atoms, 210 k-points, spin-polarised, 5 steps) on 4 vCPUs (Intel Xeon 6975P-C), summing to 2.9 min.", "r²SCAN+U single point, 18 runs (8 atoms, light settings): from 12 s (288 k-points) to 29 s (288 k-points, spin-polarised) on 4 vCPUs, summing to 6.6 min.", "r²SCAN+U single point, 7 runs (spin-polarised): from 13 s (16 atoms, 168 k-points, light settings) to 30 s (16 atoms, 144 k-points, light settings) on 16 vCPUs (AMD EPYC), summing to 2.5 min.", "r²SCAN+U relaxation, 3 runs (spin-polarised): from 23 s (8 atoms, 420 k-points, 7 steps) to 70 s (16 atoms, 245 k-points, 9 steps) on 16 vCPUs (AMD EPYC), summing to 2.1 min.", "r²SCAN+U single point with band energies, 3 runs (16 atoms, 210 k-points, spin-polarised): from 45 s (bands at 20 k-points) to 3.8 min (bands at 205 k-points) on 4 vCPUs, summing to 5.6 min.", "Together these used 2.9 vCPU-hours."]}}